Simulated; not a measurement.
{"material": "amorphous In₅₇Al₃₅Zn₈ oxide", "family": "amorphous oxide semiconductors", "design": {"base": "In", "second": "Zn", "second_percent": 8, "third": "Al", "third_percent": 35, "fourth": null, "fourth_percent": 0}, "nominal_atomic_percent": {"Al": 14.23, "In": 23.17, "O": 59.35, "Zn": 3.25}, "method": "One cell of this glass, which learned potentials quenched from the melt and DFT then relaxed. One cell's values scatter about the glass's. Springs kept the hot anions from pairing. So fast a quench leaves more disorder than a real glass has, and the composition may really crystallise or unmix. VASP then calculated the cells in r²SCAN+rVV10 at one k-point, without spin. A cell counts as relaxed if no force is over 0.15 eV/Å. A learned potential proposes how the ions follow a strain or a field, and directions in which it slides are pinned. That can leave one cell's modulus a fifth too high. The moduli are Voigt's averages, an upper bound. Neighbours are counted within 1.32 times the cation's usual distance to its three nearest anions, and their means are over the cations. The mean bond length averages each kind of bond's median. The formation energy is from the elements' crystals and molecules, whose runs had their own cutoff and k-meshes, with no correction. The electrons' responses are plain r²SCAN's. The spectrum is of independent electrons on a finer mesh, with the empty bands raised by HSE06's shift. Tauc's line is fitted where α is 30,000 to 200,000 per cm, and no gap is given where it ends well below the cells' lowest transitions. The index is at 633 nm, from ε∞ in a finite field, with that spectrum's dispersion.", "check_against_measurements": {"summary": "Against measurements on dense films and bulk glasses of oxides and oxynitrides, this method's mean error, and its root-mean-square error in a change, were: density 1% low and 5% (45 cases); Young's modulus 18% low and 21% (29 cases); index 1% high and 3% (34 cases); dielectric constant κ 3% low and 37% (76 cases); Tauc gap 13% low and 23% (31 cases, and 1 with no value). Over amorphous materials of all sorts, they were 1% high and 2% for 50 bond lengths, and 1% high and 13% for 53 coordination numbers. No formation energy or thermal conductivity was compared.", "properties": {"density": {"bar": "met", "least_change_taken_as_resolved": "12%"}, "Young's modulus": {"bar": "missed, with an error in a change of 21% (23% among films), against a bar of 11% and 64% for predicting no change", "least_change_taken_as_resolved": "26%"}, "refractive index": {"bar": "missed, with an error in a change of 4.1% among films, against a bar of 3.5% and 19% for predicting no change", "least_change_taken_as_resolved": "7%"}, "dielectric constant κ": {"bar": "missed, with an error in a change of 37% (45% among films), against a bar of 15% and 90% for predicting no change", "least_change_taken_as_resolved": "57%"}, "mean bond length": {"bar": "missed, with an error in a change of 2.7% among films, against a bar of 2% and 22% for predicting no change", "least_change_taken_as_resolved": "4%"}, "mean coordination number": {"bar": "missed, with an error in a change of 13% (15% among films), against a bar of 10% and 69% for predicting no change", "least_change_taken_as_resolved": "17%"}}}, "atoms_in_the_cell": {"Al": 14, "In": 24, "O": 60, "Zn": 3}, "density_g_per_cm3": 5.671, "youngs_modulus_gpa": 110.711, "mean_coordination": 5.073, "mean_bond_length_angstrom": 2.037, "formation_energy_ev_per_atom": -2.263, "bulk_modulus_gpa": 102.716, "shear_modulus_gpa": 41.925, "failures": [], "structure_from_the_learned_potential": {"cubic_cell_side_angstrom": 10.805, "positions_angstrom": {"Al": [[10.592, 7.198, 7.243], [6.645, 3.616, 5.365], [2.15, 3.771, 8.329], [1.444, 9.462, 7.831], [0.821, 3.692, 0.114], [0.627, 1.007, 9.231], [8.997, 4.033, 7.564], [0.512, 4.828, 5.877], [9.549, 5.576, 9.644], [9.599, 7.524, 1.272], [4.652, 2.355, 9.798], [4.604, 2.217, 6.942], [8.342, 3.195, 2.834], [2.396, 1.158, 4.503]], "In": [[7.1, 8.763, 6.837], [9.426, 0.359, 1.188], [2.283, 0.685, 1.084], [7.97, 3.152, 10.384], [4.223, 3.017, 2.489], [4.001, 10.288, 9.112], [6.137, 5.012, 8.081], [3.429, 4.938, 5.343], [3.893, 5.29, 10.533], [6.666, 5.743, 2.059], [0.402, 3.007, 3.238], [7.875, 8.697, 3.254], [1.876, 8.153, 10.679], [1.058, 9.126, 3.076], [9.293, 9.089, 9.493], [6.492, 0.626, 4.631], [3.567, 8.877, 5.297], [4.244, 8.161, 1.927], [6.14, 8.043, 9.999], [6.088, 0.374, 1.305], [1.944, 5.904, 2.65], [10.005, 9.766, 5.921], [7.334, 0.959, 8.009], [8.696, 5.836, 4.666]], "O": [[3.193, 9.206, 7.361], [0.856, 8.436, 6.472], [6.177, 7.252, 8.007], [9.497, 4.311, 3.56], [0.516, 7.477, 1.623], [2.461, 1.912, 2.846], [7.477, 10.645, 2.931], [3.016, 6.684, 0.95], [3.96, 4.902, 3.253], [8.068, 10.631, 6.247], [1.463, 4.681, 4.376], [6.12, 3.191, 9.287], [3.626, 2.804, 8.391], [7.332, 2.564, 4.108], [7.348, 3.863, 1.519], [4.26, 0.862, 10.792], [7.241, 9.658, 8.909], [0.717, 1.629, 4.779], [7.612, 7.607, 5.122], [2.363, 10.233, 4.367], [8.06, 4.909, 9.013], [5.191, 0.915, 8.274], [8.725, 2.432, 8.384], [5.054, 4.008, 6.25], [10.027, 0.15, 9.917], [1.901, 4.605, 9.862], [7.61, 1.161, 0.172], [7.667, 4.582, 6.491], [5.878, 7.534, 3.001], [8.541, 6.796, 2.49], [4.156, 5.524, 8.529], [1.973, 4.746, 6.875], [2.726, 9.447, 1.293], [8.908, 9.125, 1.028], [0.942, 2.476, 8.27], [1.234, 4.204, 1.721], [1.096, 1.954, 10.752], [3.512, 1.78, 5.658], [9.576, 2.168, 2.146], [3.962, 8.281, 9.684], [5.806, 6.244, 0.234], [5.569, 9.609, 5.432], [2.702, 7.719, 3.532], [0.672, 8.195, 8.992], [1.933, 10.524, 9.333], [10.311, 5.616, 8.083], [9.262, 7.076, 10.417], [9.194, 8.301, 7.486], [9.93, 9.092, 3.99], [6.314, 1.975, 6.309], [6.672, 5.103, 4.169], [4.199, 6.882, 5.84], [10.139, 3.61, 6.279], [0.303, 0.047, 7.393], [10.43, 6.325, 5.659], [5.742, 9.21, 0.852], [9.963, 4.175, 10.602], [0.518, 10.718, 1.901], [4.245, 3.395, 0.448], [5.131, 1.233, 2.94]], "Zn": [[5.808, 6.789, 4.803], [0.237, 1.917, 6.578], [4.069, 7.335, 7.848]]}}, "structure_relaxed_by_dft": {"cubic_cell_side_angstrom": 10.79, "positions_angstrom": {"Al": [[10.605, 7.208, 7.213], [6.626, 3.608, 5.359], [2.148, 3.782, 8.319], [1.465, 9.459, 7.822], [0.818, 3.692, 0.112], [0.628, 1.011, 9.218], [8.991, 4.015, 7.543], [0.522, 4.832, 5.862], [9.547, 5.58, 9.607], [9.56, 7.494, 1.258], [4.655, 2.344, 9.784], [4.587, 2.217, 6.942], [8.318, 3.186, 2.827], [2.378, 1.143, 4.501]], "In": [[7.108, 8.757, 6.824], [9.386, 0.349, 1.19], [2.259, 0.677, 1.088], [7.955, 3.161, 10.376], [4.213, 2.998, 2.488], [4.016, 10.26, 9.136], [6.14, 5.019, 8.061], [3.433, 4.936, 5.326], [3.904, 5.281, 10.511], [6.602, 5.716, 2.088], [0.394, 2.98, 3.231], [7.851, 8.68, 3.241], [1.866, 8.117, 10.665], [1.046, 9.096, 3.066], [9.293, 9.084, 9.457], [6.485, 0.618, 4.638], [3.549, 8.851, 5.298], [4.232, 8.16, 1.925], [6.162, 8.02, 9.991], [6.071, 0.377, 1.316], [1.946, 5.881, 2.639], [10.01, 9.793, 5.891], [7.326, 0.96, 8.019], [8.689, 5.826, 4.658]], "O": [[3.212, 9.218, 7.36], [0.891, 8.447, 6.44], [6.184, 7.243, 7.996], [9.481, 4.297, 3.551], [0.498, 7.448, 1.596], [2.44, 1.911, 2.856], [7.472, 10.639, 2.923], [3.023, 6.667, 0.952], [3.974, 4.896, 3.23], [8.064, 10.634, 6.231], [1.472, 4.647, 4.365], [6.112, 3.211, 9.28], [3.617, 2.81, 8.387], [7.31, 2.557, 4.104], [7.314, 3.85, 1.522], [4.243, 0.866, 0.013], [7.235, 9.647, 8.889], [0.676, 1.564, 4.772], [7.615, 7.599, 5.117], [2.381, 10.207, 4.331], [8.068, 4.903, 8.975], [5.183, 0.936, 8.307], [8.727, 2.425, 8.37], [5.038, 3.992, 6.24], [10.014, 0.151, 9.91], [1.896, 4.614, 9.849], [7.577, 1.165, 0.156], [7.663, 4.566, 6.473], [5.856, 7.538, 3.013], [8.502, 6.767, 2.473], [4.162, 5.516, 8.506], [1.976, 4.756, 6.866], [2.707, 9.423, 1.29], [8.872, 9.101, 1.029], [0.935, 2.49, 8.265], [1.232, 4.186, 1.721], [1.089, 1.956, 10.739], [3.476, 1.78, 5.667], [9.548, 2.164, 2.126], [3.964, 8.251, 9.688], [5.818, 6.227, 0.236], [5.563, 9.589, 5.428], [2.683, 7.686, 3.537], [0.688, 8.181, 8.957], [1.938, 10.515, 9.327], [10.321, 5.628, 8.053], [9.228, 7.08, 10.371], [9.205, 8.308, 7.453], [9.908, 9.067, 3.983], [6.295, 1.964, 6.314], [6.648, 5.099, 4.179], [4.187, 6.873, 5.841], [10.136, 3.615, 6.256], [0.308, 0.049, 7.405], [10.438, 6.334, 5.631], [5.727, 9.203, 0.836], [9.951, 4.191, 10.584], [0.495, 10.697, 1.905], [4.24, 3.388, 0.449], [5.105, 1.21, 2.963]], "Zn": [[5.807, 6.797, 4.823], [0.241, 1.918, 6.574], [4.061, 7.33, 7.845]]}}, "run_times": ["melt and quench on the learned potential PET-MAD-S 1.6 (with VASP's single points, to correct its pressure), 6 runs (98 to 103 atoms): 2,765 to 3,680 s each on 16 vCPUs (AMD EPYC, Intel Xeon).", "r²SCAN+rVV10 relaxation in VASP, 6 runs (98 to 103 atoms): 780 to 6,049 s each on 16 vCPUs (AMD EPYC, Intel Xeon).", "r²SCAN response to a field in VASP, 4 runs (101 to 103 atoms): 1,112 to 3,209 s each on 16 vCPUs (AMD EPYC, Intel Xeon).", "r²SCAN+rVV10 force constants in VASP, 4 runs (101 to 103 atoms): 1,225 to 1,647 s each on 16 vCPUs (AMD EPYC, Intel Xeon).", "r²SCAN+rVV10 elastic constants in VASP, 6 runs (98 to 103 atoms): 2,167 to 3,876 s each on 16 vCPUs (AMD EPYC, Intel Xeon).", "HSE06 levels in VASP, 4 runs (101 to 103 atoms): 163 to 329 s each on 16 vCPUs (AMD EPYC, Intel Xeon).", "r²SCAN optical spectrum in VASP, 4 runs (101 to 103 atoms): 808 to 1,543 s each on 16 vCPUs (AMD EPYC, Intel Xeon)."]}